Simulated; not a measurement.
{"formula": "Ga2TeSe2", "space_group": "Cc", "property": "piezoelectric response", "method": {"name": "r²SCAN+rVV10, from the Berry phases and stresses of strained cells, the Born charges and the vibrations at Γ, at 0 K, with the response to a field in r²SCAN", "program": "dft", "known_error": "In our tests of r²SCAN on three crystals like wurtzite, d₃₃ was 2 to 20% from the measured one, and a soft crystal's coefficients, or those whose electrons' and atoms' parts largely cancel, can be much further off."}, "notes": ["The coefficients are the independent ones of one domain, in Voigt's notation, with x along a and y in the plane of a and b. e is for a held strain, and d for a free crystal. Both change sign in the inverted crystal.", "The values leave out spin–orbit coupling.", "The remaining notes are on the crystal's structure and ground state.", "The gap in r²SCAN+rVV10 is typically 20 to 30% too narrow, by our tests."], "caution": "The crystal's structure or ground state is in some doubt; see the notes after the results.", "structure": {"cell": {"a": 11.899, "b": 7.017, "c": 7.638, "beta": 120.88}, "sites": [["Ga", "4a", 0, 0.0547, 0], ["Ga", "4a", 0.1673, 0.3934, 0.5057], ["Te", "4a", 0.0171, 0.4164, 0.1082], ["Se", "4a", 0.2065, 0.0895, 0.6528], ["Se", "4a", 0.3642, 0.4118, 0.1246]], "relaxed_in": "r²SCAN+rVV10", "starting_structure": "a calculated one from the Open Quantum Materials Database"}, "values": {"largest_longitudinal_e_C_per_m2": 0.29, "largest_longitudinal_d_pC_per_N": 4.7, "largest_shear_d_pC_per_N": 8.4, "size_of_hydrostatic_d_pC_per_N": 3.7, "largest_longitudinal_g_mV_m_per_N": 50.2, "largest_thickness_coupling_k2_percent": 1.0, "largest_shear_thickness_coupling_k2_percent": 1.4, "largest_clamped_film_e31f_C_per_m2": 0.24, "largest_harvesting_figure_GPa": 0.48, "e_C_per_m2": {"e11": 0.2, "e12": 0.11, "e13": -0.07, "e15": 0.08, "e24": 0.11, "e26": 0.03, "e31": 0.01, "e32": -0.14, "e33": 0.28, "e35": -0.02}, "d_pC_per_N": {"d11": 3.4, "d12": 2.0, "d13": -1.7, "d15": 4.6, "d24": 5.9, "d26": 2.3, "d31": 0.6, "d32": -5.2, "d33": 4.2, "d35": -0.9}, "elastic_constants_GPa": {"C11": 59.0, "C12": 16.6, "C13": 14.2, "C22": 46.0, "C23": 20.6, "C33": 88.9, "C44": 19.6, "C55": 19.1, "C66": 16.9, "C15": -1.5, "C25": -0.7, "C35": -1.4, "C46": -1.4}}, "ground_state": {"method": "r²SCAN+rVV10", "program": "dft", "energy_above_hull_meV_per_atom": 26, "magnetic_order": "none"}, "notes_on_the_results": {"notes": ["The longitudinal e is largest in size along (x, y, z) = (−0.17, 0.00, 0.99), at +0.29 C/m². Of that, +0.55 comes from the electrons with the atoms held, and −0.26 from the atoms' shifts, to which the vibration at 183 cm⁻¹ (50% Ga and 41% Te, by kinetic energy) gives −0.23.", "A plate's most nearly longitudinal thickness vibration has a coupling k² of up to 1.0%, with the plate's normal along (x, y, z) = (0.94, 0.00, 0.33). Along it, the static permittivity with the cell held is 9.5, and the stiffness against stretching is 56 GPa. A shear thickness vibration's k² is up to 1.4%, with the normal along (x, y, z) = (−0.89, 0.00, 0.45). Its motion is along (x, y, z) = (0.49, 0.00, 0.87), with an e of 0.20 C/m² in size and a stiffness at zero field of 25.9 GPa. The static permittivity along that normal is 12.0.", "In a film that its substrate holds in the plane, the transverse coefficient e₃₁,f, which is the charge on its faces for a stretch in the plane, is up to 0.24 C/m² in size, with the film's normal along (x, y, z) = (−0.41, 0.00, 0.91). With that normal, e₃₁,f is −0.24 C/m² for a stretch along (x, y, z) = (0.00, 1.00, 0.00), against −0.11 for one across that. Of the −0.24, −0.27 comes from the electrons with the atoms held, and +0.03 from the atoms' shifts. The harvesting figure e₃₁,f²/ε is up to 0.48 GPa, with the normal along (x, y, z) = (−0.38, 0.00, 0.92), where the film's relative permittivity is 13.2.", "In size, the largest longitudinal d is 4.7 pC/N, along (x, y, z) = (−0.31, 0.00, 0.95). The largest voltage coefficient g of a plate with electrodes on its faces, which is d over the free crystal's permittivity, both along its normal, is 50.2 mV m/N, along (x, y, z) = (0.92, 0.00, 0.38). The largest shear coefficient of any cut is 8.4 pC/N in size, with the field along (x, y, z) = (−0.59, −0.59, 0.54), and the shear in a plane that contains the field. The hydrostatic coefficient, which is the polarisation that an equal pressure on all sides gives, is 3.7 pC/N in size.", "The remaining notes are on the crystal's structure and ground state.", "The crystal lies 26 meV per atom above another structure of this formula, one from the Materials Project in space group I4_1md."]}, "run_times": {"this_property": ["r²SCAN+rVV10 finite-difference Γ-point phonons with their ground state (10 atoms, 60 k-points): 2.9 min on 16 vCPUs (Intel Xeon).", "r²SCAN DFPT permittivity and Born charges with their ground state (10 atoms, 60 k-points, further k-points of its own for the field's response): 44 s on 16 vCPUs (AMD EPYC).", "r²SCAN+rVV10 single point with Berry-phase polarisation, 5 runs (10 atoms, 5×5×5 k-mesh): 16 to 18 s each on 4 vCPUs (AMD EPYC), summing to 84 s.", "r²SCAN+rVV10 single point with Berry-phase polarisation, 4 runs (10 atoms, 5×5×5 k-mesh): 19 to 21 s each on 16 vCPUs (Intel Xeon), summing to 80 s.", "Together these used 85 vCPU-minutes."]}}